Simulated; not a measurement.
{"formula": "Fe5Al2Si", "space_group": "I4/mmm", "property": "band gap", "method": {"name": "HSE06, without phonons or spin–orbit coupling", "program": "dft", "known_error": "In our tests HSE06 closed several narrow gaps, of up to 0.3 eV, and an optical one of 0.75 eV. A zero can also be false where the real crystal has a lower symmetry."}, "notes": ["The remaining notes are on the crystal's structure and ground state.", "r²SCAN puts the magnetic metals Cr, Fe and Co too low in energy beside many of their compounds, so one that has been made can seem unstable, most of all where that element is among its competing phases.", "r²SCAN can give a metal moments that are too large, or that the real one lacks, and can choose the wrong order."], "caution": "The crystal's structure or ground state is in some doubt; see the notes after the results.", "structure": {"cell": {"a": 4.201, "c": 10.755}, "sites": [["Fe", "2a", 0, 0, 0], ["Fe", "8g", 0, 0.5, 0.1146], ["Al", "4e", 0, 0, 0.2475], ["Si", "2b", 0, 0, 0.5]], "relaxed_in": "r²SCAN", "starting_structure": "a calculated one from the Alexandria database"}, "values": {"band_gap_eV": 0.0}, "ground_state": {"method": "r²SCAN", "program": "dft", "energy_above_hull_meV_per_atom": 85, "band_gap_eV": 0.0, "magnetic_order": "antiferromagnetic", "kind_of_order_is_decided_in_this_method": false}, "notes_on_the_results": {"notes": ["The remaining notes are on the crystal's structure and ground state.", "Another structure of this formula, one from Alexandria in space group I4/mmm too, with much the same sites but 3% larger in volume, lies 27 meV per atom below the crystal.", "The magnetic order is undecided, since the lowest states are too close to rank with confidence.", "Against the structure on which the magnetic orders were first compared, the lowest one's relaxation shifts atoms by up to 0.05 Å."]}, "run_times": {"this_property": ["HSE06 single point with band energies (16 atoms, 147 k-points, bands at 9 k-points, spin-polarised): 9.6 min on 16 vCPUs (AMD EPYC).", "HSE06 single point (16 atoms, 147 k-points, spin-polarised): 2.6 min on 16 vCPUs (AMD EPYC).", "Together these used 3.3 vCPU-hours."]}}